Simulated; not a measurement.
{"formula": "Y5Al2Ge", "space_group": "I4/mcm", "property": "relaxed structure and formation energy", "method": {"name": "r²SCAN", "program": "dft", "known_error": "On alloys and other crystals with few anions or none in our tests, it missed measured formation enthalpies by 0.05 eV per atom and volumes by 1.5% on average. Its competing phases and elements may have used any of our builds. Put on one zero, their energies agreed within 0.13 meV per atom in nine of ten, but about one magnetic run in fifty ended in another state."}, "notes": ["A learned potential took the relaxation's first steps, and DFT finished it. No distortion of lower symmetry was looked for, except any that an order of spins or orbitals brings, so the crystal may be unstable against one.", "The hull is built from a list of measured and predicted phases of these elements, in the same method. Most of those were relaxed by a learned potential and then loosely by DFT, which in a few left the potential's cell as it was.", "In our tests the cohesive energies of 22 transition metals missed by 0.4 eV per atom on average, and a compound carries its elements' errors in proportion.", "The states at the Fermi level are averaged over about 0.1 eV.", "A label such as Y1 counts that element's sites, in the structure's order.", "The formation energy is relative to hcp Y (ferromagnetic in r²SCAN, unlike the real metal; the moments lower that metal by about 40 meV per Y atom), fcc Al and diamond Ge.", "Our list of phases has no other structure of this formula, so none was compared."], "caution": "Some of these results are doubtful; see the notes after them.", "values": {"formation_energy_eV_per_atom": -0.514, "energy_above_hull_meV_per_atom": 48, "cohesive_energy_eV_per_atom": 4.47, "band_gap_eV": 0.0, "states_at_fermi_level_per_eV_per_atom": 0.67, "unenhanced_sommerfeld_coefficient_mJ_per_K2_per_mol_of_atoms": 1.59, "density_g_per_cm3": 4.54, "volume_Å3_per_atom": 26.11, "magnetic_order": "ferromagnetic", "kind_of_order_is_decided_in_this_method": false, "net_moment_μB_per_formula_unit": 0.52, "dimensions_of_bonding": 3, "is_polar": false, "nearest_neighbours_Å": {"Al–Al": 2.73, "Y–Al": 3.07, "Y–Ge": 3.23}, "neighbours": {"Y1": "4 Al at 3.12 Å, 2 Ge at 3.39 Å and 8 Y at 3.55 Å", "Y2": "3 Al (2 at 3.07 and 1 at 3.08 Å), 2 Ge at 3.23 Å and 6 Y at 3.28 to 3.79 Å", "Al": "1 Al at 2.73 Å and 8 Y (4 at 3.07, 2 at 3.08 and 2 at 3.12 Å)", "Ge": "10 Y (8 at 3.23 and 2 at 3.39 Å)"}, "lowest_mixture_of_other_formulas": [{"formula": "Y3AlGe", "space_group": "Fmm2", "share_of_atoms": 0.521, "formation_energy_eV_per_atom": -0.697, "structure_is_by_analogy": true}, {"formula": "Y12Al7Ge", "space_group": "I4/mcm", "share_of_atoms": 0.417, "formation_energy_eV_per_atom": -0.477, "structure_is_by_analogy": true}, {"formula": "Y", "share_of_atoms": 0.062}], "energy_above_that_mixture_meV_per_atom": 48}, "structure": {"cell": {"a": 7.855, "c": 13.543}, "sites": [["Y", "4c", 0, 0, 0], ["Y", "16l", 0.1678, 0.6678, 0.1494], ["Al", "8h", 0.3773, 0.8773, 0], ["Ge", "4a", 0, 0, 0.25]], "relaxed_in": "r²SCAN", "before_relaxation": {"source": "a guess, made by putting other elements into a known structure and scaling its cell", "space_group": "I4/mcm", "cell": {"a": 7.819, "c": 13.636}, "sites": [["Y", "4c", 0, 0, 0], ["Y", "16l", 0.1649, 0.6649, 0.1463], ["Al", "8h", 0.3752, 0.8752, 0], ["Ge", "4a", 0, 0, 0.25]]}}, "notes_on_the_results": {"notes": ["The magnetic order is undecided, since a rougher run with opposed spins, which are slight within the atomic spheres, ended near or below parallel spins and wasn't followed up. DFT often gives a metal weak moments that the real one lacks, so this one's may not be real."]}, "run_times": {"relaxation_and_ground_state": ["The learned potential PET-MAD, first guess at the structure, which DFT may not use (16 atoms): 10 s on 4 vCPUs (AMD EPYC).", "r²SCAN single point, 5 runs (16 atoms): from 11 s (75 k-points, light settings) to 74 s (3×3×3 k-mesh, spin-polarised) on 4 vCPUs (Intel Xeon), summing to 2.6 min.", "r²SCAN single point, 7 runs: from 11 s (32 atoms, 64 k-points, spin-polarised, light settings) to 55 s (16 atoms, 75 k-points, spin-polarised, light settings) on 16 vCPUs, summing to 3.3 min.", "r²SCAN relaxation (16 atoms, 5×5×5 k-mesh, spin-polarised, 4 steps): 31 s on 16 vCPUs (Intel Xeon).", "r²SCAN single point with band energies (16 atoms, 245 k-points, bands at 70 k-points, spin-polarised): 77 s on 16 vCPUs (Intel Xeon).", "Together these used 93 vCPU-minutes."]}}